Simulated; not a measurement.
{"formula": "SrLaZn10", "space_group": "Pmmm", "property": "relaxed structure and formation energy", "method": {"name": "r²SCAN", "program": "dft", "known_error": "On alloys and other crystals with few anions or none in our tests, it missed measured formation enthalpies by 0.05 eV per atom and volumes by 1.5% on average. Its competing phases and elements may have used any of our builds. Put on one zero, their energies agreed within 0.13 meV per atom in nine of ten, but about one magnetic run in fifty ended in another state."}, "notes": ["A learned potential took the relaxation's first steps, and DFT finished it. No distortion of lower symmetry was looked for, except any that an order of spins or orbitals brings, so the crystal may be unstable against one.", "The hull is built from a list of measured and predicted phases of these elements, in the same method. Most of those were relaxed by a learned potential and then loosely by DFT, which in a few left the potential's cell as it was.", "The states at the Fermi level are averaged over about 0.1 eV.", "A label such as Zn1 counts that element's sites, in the structure's order.", "The formation energy is relative to fcc Sr (ferromagnetic in r²SCAN, unlike the real metal; the moments lower that metal by about 8 meV per Sr atom), double hcp La and hcp Zn.", "Our list of phases has no other structure of this formula, so none was compared."], "structure": {"cell": {"a": 4.202, "b": 5.459, "c": 9.427}, "sites": [["Sr", "1a", 0, 0, 0], ["La", "1g", 0, 0.5, 0.5], ["Zn", "1d", 0.5, 0, 0.5], ["Zn", "1f", 0.5, 0.5, 0], ["Zn", "2q", 0, 0, 0.3311], ["Zn", "2r", 0, 0.5, 0.1643], ["Zn", "4v", 0.5, 0.2544, 0.2554]], "relaxed_in": "r²SCAN", "before_relaxation": {"source": "a calculated one from the Alexandria database", "space_group": "Pmmm", "cell": {"a": 4.293, "b": 5.488, "c": 9.524}, "sites": [["Sr", "1a", 0, 0, 0], ["La", "1g", 0, 0.5, 0.5], ["Zn", "1d", 0.5, 0, 0.5], ["Zn", "1f", 0.5, 0.5, 0], ["Zn", "2q", 0, 0, 0.331], ["Zn", "2r", 0, 0.5, 0.1659], ["Zn", "4v", 0.5, 0.255, 0.2573]]}}, "values": {"formation_energy_eV_per_atom": -0.294, "energy_above_hull_meV_per_atom": 10, "cohesive_energy_eV_per_atom": 2.0, "band_gap_eV": 0.0, "states_at_fermi_level_per_eV_per_atom": 0.34, "unenhanced_sommerfeld_coefficient_mJ_per_K2_per_mol_of_atoms": 0.8, "density_g_per_cm3": 6.76, "volume_Å3_per_atom": 18.02, "magnetic_order": "none", "dimensions_of_bonding": 3, "is_polar": false, "nearest_neighbours_Å": {"Zn–Zn": 2.61, "Sr–Zn": 3.12, "La–Zn": 3.16}, "neighbours": {"Sr": "18 Zn at 3.12 to 3.48 Å", "La": "18 Zn (6 at 3.16, 8 at 3.40 and 4 at 3.44 Å)", "Zn1": "8 Zn (4 at 2.64 and 4 at 2.69 Å) and 4 La at 3.44 Å [icosahedron]", "Zn2": "8 Zn (4 at 2.61 and 4 at 2.76 Å) and 4 Sr at 3.44 Å [icosahedron]", "Zn3": "9 Zn (6 at 2.62 to 2.64 and 3 at 3.15 to 3.18 Å), 1 Sr at 3.12 Å and 2 La at 3.16 Å", "Zn4": "9 Zn (6 at 2.61 to 2.64 and 3 at 3.10 to 3.15 Å), 2 Sr at 3.14 Å and 1 La at 3.16 Å", "Zn5": "8 Zn at 2.62 to 2.78 Å, 2 La at 3.40 Å and 2 Sr at 3.48 Å [icosahedron]"}, "lowest_mixture_of_other_formulas": [{"formula": "SrZn5", "space_group": "Pnma", "share_of_atoms": 0.5, "formation_energy_eV_per_atom": -0.26, "structure_is_from": "the Materials Project"}, {"formula": "LaZn4", "space_group": "Cmcm", "share_of_atoms": 0.292, "formation_energy_eV_per_atom": -0.372, "structure_is_from": "the Materials Project"}, {"formula": "La3Zn22", "space_group": "I4_1/amd", "share_of_atoms": 0.208, "formation_energy_eV_per_atom": -0.314, "structure_is_from": "the Materials Project"}], "energy_above_that_mixture_meV_per_atom": 10}, "notes_on_the_results": {"notes": ["The relaxed crystal is itself among the listed phases, one from Alexandria.", "No lower state came from starting with parallel spins."]}, "run_times": {"relaxation_and_ground_state": ["The learned potential PET-MAD, first guess at the structure, which DFT may not use (12 atoms): 9 s on 4 vCPUs (Intel Xeon).", "r²SCAN single point, 4 runs (12 atoms): from 11 s (150 k-points, light settings) to 17 s (150 k-points, spin-polarised, light settings) on 4 vCPUs (AMD EPYC), summing to 60 s.", "r²SCAN single point (12 atoms, 432 k-points): 9 s on 16 vCPUs (AMD EPYC).", "r²SCAN relaxation, 2 runs (12 atoms, 5 steps): 11 s (180 k-points) and 16 s (432 k-points) on 16 vCPUs (AMD EPYC).", "r²SCAN single point with band energies (12 atoms, 210 k-points, bands at 197 k-points): 11 s on 16 vCPUs (AMD EPYC).", "Together these used 17 vCPU-minutes."]}}